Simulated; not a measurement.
{"formula": "Mg2PdSi2", "space_group": "C2/m", "property": "orbital make-up of the electronic states", "method": {"name": "r²SCAN, with Löwdin's projections of the states", "program": "our DFT code", "known_error": "In our tests on 61 crystals, our DFT code and VASP agreed within 0.05 eV on a centre and 1 point on a share nine times in ten, but another choice of orbitals often changes a share by 10 to 60% of itself, and typically moves a centre by 0.1 eV, or by 0.3 for an early metal's d and 0.7 for a metal's p."}, "notes": ["Our DFT code projects the states on free atoms' orbitals, made orthogonal by Löwdin's method, and our own script averages over energy, so counts and shares are approximate.", "A shell's centre is the mean energy of the middle 80% of its filled states, over all its element's atoms, and its marks are the means around their 10% and 90% points. Its count includes its share of the bonds, so a formally empty shell has one too.", "Energies are from the Fermi level, and states are counted down to −12 eV, or −17 for Si 3p. A shell may have gaps between its marks, so its centre is a mean and needn't be a level. Weight in a distant band can pull a mark far out, and the centre too.", "Densities of states are of both spins, and are converged to about 5%, except beside narrow peaks and in dips. Those at the Fermi level are averaged over about 0.1 eV, so beside a steep edge they take in its tail.", "The rest of the states lies in shells that aren't named, such as most elements' outer s, or in no orbital, as between the atoms. Most metals' empty p shells aren't projected on, so their neighbours' counts and shares take in part of that weight."], "structure": {"cell": {"a": 9.704, "b": 4.122, "c": 9.578, "beta": 116.66}, "sites": [["Mg", "4i", 0.0025, 0, 0.3216], ["Mg", "4i", 0.1908, 0, 0.1071], ["Pd", "4i", 0.2759, 0, 0.6488], ["Si", "4i", 0.365, 0, 0.4402], ["Si", "4i", 0.4781, 0, 0.1115]], "relaxed_in": "r²SCAN", "starting_structure": "a calculated one from the Open Quantum Materials Database"}, "values": {"filled_shells": {"Pd 4d": {"electrons_per_atom": 9.4, "centre_eV": -4.38, "lower_mark_eV": -6.0, "upper_mark_eV": -2.5}, "Si 3p": {"electrons_per_atom": 3.5, "centre_eV": -3.53, "lower_mark_eV": -6.9, "upper_mark_eV": -0.8}}, "states_at_the_fermi_level_per_eV_per_atom": 0.25, "mean_states_per_eV_per_atom_in_ranges_from_the_fermi_level": {"−1.5 to 0 eV": 0.31, "−0.3 to 0 eV": 0.26, "0 to 0.3 eV": 0.27, "0 to 1.5 eV": 0.24}, "shares_at_the_fermi_level_percent": {"Si 3p": 61, "Pd 4d": 13, "the rest": 26}, "states_at_the_fermi_level_per_eV_per_atom_of_its_element": {"Pd 4d": 0.16, "Si 3p": 0.38}}, "ground_state": {"method": "r²SCAN", "program": "our DFT code", "energy_above_hull_meV_per_atom": 21, "magnetic_order": "none"}, "notes_on_the_results": {"notes": ["Within 1.5 eV of the Fermi level the density of states, per eV and atom and averaged over about 0.1 eV, is highest (0.38) at the lower end of that range. Within 1.5 eV of the Fermi level it is lowest (0.17) at +1.10 eV."]}, "run_times": {"this_property": ["Our DFT code, r²SCAN single point with density of states (10 atoms, 10×10×10 k-mesh, 18×18×18 k-mesh for the density of states): 83 s on 16 vCPUs (AMD EPYC)."]}}